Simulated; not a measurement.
{"formula": "Mo3SeCl7", "space_group": "P3m1", "property": "refractive index and optical absorption", "method": {"name": "r²SCAN+U+rVV10 by independent particles, moved to HSE06's gap, without excitons, local fields, phonons or spin–orbit coupling", "program": "dft", "known_error": "We have no test on magnets, and in our tests on 54 other crystals with direct gaps over 1.2 eV, it missed the refractive index measured below the gap by 3% on average."}, "notes": ["In a magnet one shift for all transitions is crude, and those within an ion's own shell, which colour many such crystals, are missing. Its magnetic order, with its orbitals, has less symmetry than the given structure, and so adds to any difference between polarisations. Domains, or warmth, would average that part out. Local fields would lower the index and the absorption most for light polarised perpendicular to its layers. In our tests on four layered semiconductors, that index less the one within the layers was 0.2 to 0.6 too high, so a large birefringence may be half the real one, and a small one many times too small or of the wrong sign.", "The onsets share the error of HSE06's gap. In our one test on a magnet of a 4d or 5d metal HSE06's gap was about 2 eV wider than the measured one, and in 44 magnetic insulators of 3d metals it missed by 0.7 eV on average.", "The remaining notes are on the crystal's structure and ground state.", "r²SCAN+U+rVV10 can choose the wrong magnetic order, or give one to a crystal that really has none."], "caution": "Some of these results are doubtful; see the notes after them.", "structure": {"cell": {"a": 7.308, "c": 5.859}, "sites": [["Mo", "3d", 0.1668, 0.8332, 0], ["Se", "1a", 0, 0, 0.2512], ["Cl", "1b", "1/3", "2/3", 0.7395], ["Cl", "3d", 0.4938, 0.5062, 0.2329], ["Cl", "3d", 0.8385, 0.1615, 0.7668]], "relaxed_in": "r²SCAN+U+rVV10 (U = 2.7 eV on Mo)", "starting_structure": "a calculated one, made by putting other elements into a structure from the Materials Project or the Crystallography Open Database and relaxing it with the learned potential PET-OMat"}, "values": {"refractive_index_at_long_wavelengths": 2.23, "electronic_permittivity": 4.95, "refractive_index_at_589_nm": 2.4, "refractive_index_at_589_nm_by_polarisation": {"across c": 2.46, "along c": 2.29}, "birefringence_at_long_wavelengths": 0.127, "birefringence_at_589_nm": 0.181, "abbe_number": null, "onset_of_direct_absorption_at_1_per_μm_eV": 2.46, "onset_above_band_gap_eV": 0.07, "onset_of_direct_absorption_at_10_per_μm_eV": 3.09, "direct_absorption_at_589_nm_per_μm": 0, "efficiency_of_an_ideal_solar_cell_0.5_μm_thick_by_direct_absorption_percent": 12.7}, "ground_state": {"method": "r²SCAN+U+rVV10", "program": "dft", "energy_above_hull_meV_per_atom": 15, "magnetic_order": "antiferromagnetic"}, "notes_on_the_results": {"notes": ["Every transition is moved down by 0.49 eV, which makes the least direct gap 2.40 eV, as in HSE06. That is also its band gap, to within 0.02 eV.", "The transition across r²SCAN+U+rVV10's least direct gap is weak: its Kane energy 2|p|²/m is 0.13 eV, as a mean over polarisations (0.19 across c and 0.00 along c). The first transition at that point whose mean Kane energy is 1 eV or more lies 1.72 eV higher.", "Some polarisation reaches 1 per μm at 2.40 eV, and at 2.68 eV all of them do, a spread of 0.28 eV. By axis, it is first reached at 2.43 eV across c and 2.68 eV along c.", "Up to 9 eV, the mean ε₂, smoothed by 0.1 eV, has peaks of 2.9 at 3.3 eV, 4.8 at 5.0 eV, 4.8 at 5.8 eV and 4.4 at 7.1 eV.", "The mean index rises by 0.2055 from 656 to 486 nm, for an Abbe number of 6.8, which doesn't count, since the crystal absorbs at or near those wavelengths.", "Sunlight (AM1.5G) offers 7.6 mA/cm² above the band gap of 2.39 eV, of which a film 500 nm thick on a mirror, with no reflection at its front, absorbs 6.6. With only the radiative loss of a perfect absorber with that gap, a film's efficiency would be 12.7%.", "The order of its spins splits polarisations that the given structure makes alike, so the spread of the onsets is unsure, and the birefringence may owe something to that order.", "The remaining notes are on the crystal's structure and ground state.", "The crystal's relaxation moved far from the starting structure.", "In its magnetic order, a distortion strains the crystal by up to 0.7% and shifts atoms by up to 0.03 Å, which is averaged out in the structure that is given.", "A U works against bonds between atoms of Mo or W, and favours moments in their place. In this crystal, atoms of Mo or W have moments, and their polyhedra share edges or faces. Not all such neighbours really bond. But if these do, their moments, their couplings and the gap may be false, and a form with shorter bonds may be more stable.", "The gap in r²SCAN+U+rVV10 may be too narrow, but a U on Mo or W can also open a gap in a crystal that is really a metal."]}, "run_times": {"this_property": ["HSE06 single point with band energies (22 atoms, 18 k-points, bands at 7 k-points, spin-polarised): 69 s on 16 vCPUs (AMD EPYC).", "PBEsol+U single point (22 atoms, 6 k-points, spin-polarised): 11 s on 4 vCPUs (AMD EPYC).", "HSE06 single point (22 atoms, 18 k-points, spin-polarised): 32 s on 16 vCPUs (AMD EPYC).", "r²SCAN+U+rVV10 single point with independent-particle optics (22 atoms, 90 k-points, 45-point k-mesh for the optics, 236 bands, k·p interpolation between the k-points, spin-polarised): 1.9 min on 16 vCPUs (AMD EPYC).", "r²SCAN+U+rVV10 single point with independent-particle optics (22 atoms, 90 k-points, 1 k-point for the optics, 74 empty bands, spin-polarised): 75 s on 16 vCPUs (AMD EPYC).", "Together these used 78 vCPU-minutes."]}}